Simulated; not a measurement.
{"formula": "Rh2AuIn", "space_group": "P4/mmm", "property": "electric field gradients and quadrupole couplings", "method": {"name": "r²SCAN", "program": "dft", "known_error": "These runs use the DFT code's usual PAW data, as the ground state did."}, "notes": ["The gradients are for atoms at rest. Vzz is the tensor's principal value of largest size. A coupling is the size of eQVzz/h, for the isotope's tabulated quadrupole moment Q (Stone, IAEA, INDC(NDS)-0833, 2021).", "Spin–orbit coupling is left out, which can move the gradients at and beside Au and In. In our tests it moved some heavy elements' by next to nothing, and Bi's in Bi₂Se₃ by over half.", "The gradients are those of the magnetic state, whose order, uneven filling of the orbitals or slight distortion can give a site a gradient or an asymmetry that the structure's symmetry forbids. Where it makes a site's atoms differ, the largest is given. An NQR line leaves out the hyperfine field of that order, which would split it.", "The remaining notes are on the crystal's structure and ground state.", "The magnetic orders were compared without spin–orbit coupling, which is strong on Rh, and can change which is lowest."], "caution": "Some of these results are doubtful; see the notes after them.", "values": {"sites": {"Rh": {"Vzz_1e21_V_per_m2": -1.7, "asymmetry": 0.03}, "Au": {"Vzz_1e21_V_per_m2": 2.92, "asymmetry": 0.0, "Vzz_axis": "along c", "isotope": "197Au", "quadrupole_coupling_size_MHz": 38.6, "highest_NQR_line_MHz": 19.3}, "In": {"Vzz_1e21_V_per_m2": -0.17, "asymmetry": 0.0, "isotope": "115In", "quadrupole_coupling_size_MHz": 3.14, "highest_NQR_line_MHz": 0.523}}}, "structure": {"cell": {"a": 4.419, "c": 3.283}, "sites": [["Rh", "2e", 0, 0.5, 0.5], ["Au", "1a", 0, 0, 0], ["In", "1c", 0.5, 0.5, 0]], "relaxed_in": "r²SCAN", "starting_structure": "a calculated one from the Alexandria database"}, "ground_state": {"method": "r²SCAN", "program": "dft", "energy_above_hull_meV_per_atom": 82, "magnetic_order": "ferromagnetic"}, "notes_on_the_results": {"notes": ["By Löwdin's projections in the DFT code, Au's d orbitals hold 9.59 electrons, and dxy + dx²−y² − (dxz + dyz)/2 − dz² is −0.02, with z along the axis of Vzz. These counts move charge from anions to cations, so they compare only between sites with like neighbours, and to about 0.03 electron. A positive imbalance makes Vzz more positive, but uneven p orbitals, which aren't counted, often outweigh it.", "The gradient at Au is less sure than the known error says. Those of linear gold(I) were 11 to 38% too small, and those of square-planar gold(III) up to 1.9 mm/s off, most of all where the measured one is near zero.", "At Rh and In, a coarser mesh of k-points may change the gradient by up to a quarter, or by 0.04 × 10²¹ V/m² where it is small.", "The remaining notes are on the crystal's structure and ground state.", "DFT often gives a metal weak moments that the real one lacks, so this one's may not be real."]}, "run_times": {"this_property": ["r²SCAN single point with electric field gradients (4 atoms, 15,876 k-points, spin-polarised): 61 s on 16 vCPUs (Intel Xeon).", "r²SCAN single point with electric field gradients on a coarser k-mesh as a check (4 atoms, 5,746 k-points, spin-polarised): 60 s on 4 vCPUs (Intel Xeon).", "r²SCAN single point (4 atoms, 3,240 k-points, spin-polarised): 65 s on 4 vCPUs (AMD EPYC).", "Together these used 25 vCPU-minutes."]}}